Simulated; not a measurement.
{"formula": "Na2TmYTe4", "space_group": "P2/m", "property": "refractive index and optical absorption", "method": {"name": "r²SCAN+rVV10 by independent particles, moved to HSE06's gap, without excitons, local fields, phonons or spin–orbit coupling", "program": "our DFT code", "known_error": "We have no test with 4f electrons held in the core, and in our tests on 54 other crystals with direct gaps over 1.2 eV, it missed the refractive index measured below the gap by 3% on average."}, "notes": ["If p, d or f levels of Te form a band edge, spin–orbit coupling mixes them, which can brighten a weak or forbidden transition, though not one that parity forbids, and can shrink the spread between polarisations. The 4f electrons of Tm are held in the core, so every transition from or to them is missing, and the real crystal can absorb light below these onsets.", "The onsets share the error of HSE06's gap. In our tests on six semiconductors with 4f electrons in the core, HSE06's gap was narrower than the measured one, mostly an edge of absorption, by 0.35 eV on average and by up to 0.6.", "The remaining notes are on the crystal's structure and ground state.", "Tm is calculated as trivalent, with its 4f electrons held in the core, so their moment and levels are left out. Its PAW file is pslibrary's, regenerated with an added f projector that was set by agreement with VASP.", "Tm's empty 4f level may really lie below the conduction band, and narrow the gap.", "The gap in r²SCAN+rVV10 is typically 20 to 30% too narrow, by our tests.", "With spin–orbit coupling a gap in r²SCAN+rVV10 is usually too narrow, so it needn't be nearer the real one than the gap without.", "The ground state's values with spin–orbit coupling are our DFT code's without it, plus the changes that VASP finds in r²SCAN, since our DFT code can't add it with our PAW files that hold 4f electrons in the core."], "caution": "Some of these results are doubtful; see the notes after them.", "structure": {"cell": {"a": 7.567, "b": 4.371, "c": 7.84, "beta": 108.76}, "sites": [["Na", "1a", 0, 0, 0], ["Na", "1e", 0.5, 0.5, 0], ["Tm", "1f", 0, 0.5, 0.5], ["Y", "1g", 0.5, 0, 0.5], ["Te", "2m", 0.2412, 0, 0.7329], ["Te", "2n", 0.2519, 0.5, 0.2652]], "relaxed_in": "r²SCAN+rVV10", "starting_structure": "a calculated one from the Alexandria database"}, "values": {"refractive_index_at_long_wavelengths": 2.6, "electronic_permittivity": 6.77, "refractive_index_at_589_nm": 2.91, "refractive_index_at_589_nm_by_polarisation": {"perpendicular to the ab plane": 2.71, "along b": 3.01, "along a": 3.01}, "birefringence_at_long_wavelengths": 0.166, "birefringence_at_589_nm": 0.297, "abbe_number": null, "onset_of_direct_absorption_at_1_per_μm_eV": 2.9, "onset_above_band_gap_eV": 1.08, "onset_of_direct_absorption_at_10_per_μm_eV": 3.01, "direct_absorption_at_589_nm_per_μm": 0.019, "efficiency_of_an_ideal_solar_cell_0.5_μm_thick_by_direct_absorption_percent": 4.2}, "ground_state": {"method": "r²SCAN+rVV10", "program": "our DFT code", "energy_above_hull_meV_per_atom": 1, "magnetic_order_without_4f_moments": "none"}, "notes_on_the_results": {"notes": ["Every transition is moved up by 0.34 eV, which makes the least direct gap 1.83 eV, as in HSE06. That is also its band gap.", "The transition across r²SCAN+rVV10's least direct gap, at Γ, is forbidden or nearly so: its Kane energy 2|p|²/m is under 0.01 eV. The first transition at that point whose mean Kane energy is 1 eV or more lies 1.08 eV higher.", "Direct absorption that is under 1 per μm, but can still matter in a thick piece, begins at the least direct gap of 1.83 eV.", "Some polarisation reaches 1 per μm at 2.89 eV, and at 3.02 eV all of them do, a spread of 0.13 eV. The first polarisation lies along b and the last perpendicular to the ab plane, 90° apart.", "Up to 9 eV, the mean ε₂, smoothed by 0.1 eV, has peaks of 15 at 3.2 eV and 11 at 5.4 eV.", "Light of 589 nm lies above the direct gap, so the index there is the real part of a complex one, which we haven't tested and which can change fast with the wavelength. The mean index rises by 0.3652 from 656 to 486 nm, for an Abbe number of 5.2, which doesn't count, since the crystal absorbs at or near those wavelengths.", "Sunlight (AM1.5G) offers 18.9 mA/cm² above the band gap of 1.83 eV, of which a film 500 nm thick on a mirror, with no reflection at its front, absorbs 3.1. With only the radiative loss of a perfect absorber with that gap, a film's efficiency would be 4.2%.", "Spin–orbit coupling, which is left out, narrows the least direct gap by an estimated 0.30 eV, and may move the onsets by as much. The absorption at 589 nm could then be much stronger. A solar cell's efficiency could be far from this one.", "The remaining notes are on the crystal's structure and ground state.", "The ground state's band edges weren't searched for again with spin–orbit coupling, so its gap with that may be too wide."]}, "run_times": {"this_property": ["Our DFT code, HSE06 single point with band energies (8 atoms, 54 k-points, bands at 3 k-points): 86 s on 16 vCPUs (Intel Xeon).", "Our DFT code, r²SCAN+rVV10 single point with independent-particle optics (8 atoms, 80 k-points, 106 bands, k·p interpolation between the k-points): 2.5 min on 4 vCPUs (Intel Xeon).", "Our DFT code, r²SCAN+rVV10 single point with independent-particle optics (8 atoms, 80 k-points, 1 k-point for the optics, 24 empty bands): 50 s on 4 vCPUs (Intel Xeon).", "Together these used 36 vCPU-minutes."]}}